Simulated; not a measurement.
{"formula": "C2H2F3NO", "space_group": "P2_12_12_1", "property": "orbital make-up of the electronic states", "method": {"name": "r²SCAN+rVV10, with Löwdin's projections of the states", "program": "our DFT code", "known_error": "In our tests on 61 crystals, our DFT code and VASP agreed within 0.05 eV on a centre and 1 point on a share nine times in ten, but another choice of orbitals often changes a share by 10 to 60% of itself, and typically moves a centre by 0.1 eV, or by 0.3 for an early metal's d and 0.7 for a metal's p."}, "notes": ["Our DFT code projects the states on free atoms' orbitals, made orthogonal by Löwdin's method, and our own script averages over energy, so counts and shares are approximate.", "A shell's centre is the mean energy of the middle 80% of its filled states, over all its element's atoms, and its marks are the means around their 10% and 90% points. Its count includes its share of the bonds, so a formally empty shell has one too.", "What a shell has below the lowest energy that is counted, as in the 2s bands of N, O and F, is left out, so its count can be short.", "Energies are from the valence-band top, and states are counted down to −12 eV. A shell may have gaps between its marks, so its centre is a mean and needn't be a level. Weight in a distant band can pull a mark far out, and the centre too.", "The shares of the highest filled and the lowest empty state are means over any states that are degenerate with them. Those within 0.3 eV can differ, since a flatter band nearby can outweigh that state.", "The rest of the states lies in shells that aren't named, such as most elements' outer s, or in no orbital, as between the atoms.", "The remaining notes are on the crystal's structure and ground state.", "In a crystal of molecules, the gap in r²SCAN+rVV10 was typically 35 to 45% narrower than by G₀W₀ in our tests."], "values": {"filled_shells": {"C 2p": {"electrons_per_atom": 1.6, "centre_eV": -6.73, "lower_mark_eV": -9.7, "upper_mark_eV": -3.7}, "H 1s": {"electrons_per_atom": 0.6, "centre_eV": -6.32, "lower_mark_eV": -9.6, "upper_mark_eV": -0.7}, "O 2p": {"electrons_per_atom": 4.6, "centre_eV": -2.59, "lower_mark_eV": -6.2, "upper_mark_eV": -0.1}, "N 2p": {"electrons_per_atom": 3.6, "centre_eV": -4.71, "lower_mark_eV": -9.6, "upper_mark_eV": -0.8}, "F 2p": {"electrons_per_atom": 5.2, "centre_eV": -5.25, "lower_mark_eV": -9.1, "upper_mark_eV": -3.5}}, "shares_within_0.3_eV_of_the_valence_band_top_percent": {"O 2p": 76, "H 1s": 8, "N 2p": 6, "C 2p": 3, "F 2p": 2, "the rest": 5}, "shares_within_0.3_eV_of_the_conduction_band_bottom_percent": {"C 2p": 59, "O 2p": 23, "N 2p": 9, "F 2p": 3, "the rest": 6}, "shares_of_the_highest_filled_state_percent": {"O 2p": 76, "H 1s": 8, "N 2p": 6, "C 2p": 3, "F 2p": 2, "the rest": 6}, "shares_of_the_lowest_empty_state_percent": {"C 2p": 59, "O 2p": 24, "N 2p": 8, "F 2p": 3, "the rest": 6}}, "structure": {"cell": {"a": 4.46, "b": 5.735, "c": 14.247}, "sites": [["C", "4a", 0.1782, 0.0293, 0.0704], ["C", "4a", 0.2169, 0.6726, 0.1603], ["H", "4a", 0.074, 0.621, 0.8902], ["H", "4a", 0.1856, 0.8335, 0.5378], ["O", "4a", 0.0959, 0.5301, 0.4329], ["N", "4a", 0.1547, 0.1372, 0.6127], ["F", "4a", 0.0285, 0.55, 0.1057], ["F", "4a", 0.0581, 0.7387, 0.2359], ["F", "4a", 0.0652, 0.4707, 0.689]], "relaxed_in": "r²SCAN+rVV10", "starting_structure": "a measured one from the Crystallography Open Database"}, "ground_state": {"method": "r²SCAN+rVV10", "program": "our DFT code", "energy_above_hull_meV_per_atom": 146, "magnetic_order": "none"}, "notes_on_the_results": {"notes": ["The remaining notes are on the crystal's structure and ground state.", "Its volume ends 9% smaller than in the measured structure from which it began. The calculation leaves out thermal and zero-point expansion."]}, "run_times": {"this_property": ["Our DFT code, r²SCAN+rVV10 single point with density of states (36 atoms, 90 k-points, 520-point k-mesh for the density of states): 1.9 min on 16 vCPUs (Intel Xeon)."]}}